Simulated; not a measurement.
{"formula": "RbTl2ReF8", "space_group": "P2/m", "property": "effective masses", "method": {"name": "r²SCAN without spin–orbit coupling or phonons, as the bare bands' conductivity masses, averaged over each edge's carriers at 300 K", "program": "The DFT code and BoltzTraP2 26.3.1"}, "notes": ["A carrier's mass is the harmonic mean over directions.", "The distance to the next band is the least at one k-point, among the states within 0.1 eV of the edge.", "Spin–orbit coupling on its heavy atoms can change the masses markedly.", "The moments are held in their order, which a real crystal may have lost at 300 K. Another order, even of nearly the same energy, can halve or double a heavy mass.", "Values are capped at 50 mₑ. A heavier mass is only rough, and the interpolation's noise can make it far too light.", "The remaining notes are on the crystal's structure and ground state.", "The magnetic orders were compared without spin–orbit coupling, which is strong on Re, and can change which is lowest.", "r²SCAN can choose the wrong magnetic order, or give one to a crystal that really has none."], "caution": "Some of these results are doubtful; see the notes after them.", "structure": {"cell": {"a": 4.677, "b": 8.223, "c": 6.523, "beta": 95.96}, "sites": [["Rb", "1a", 0, 0, 0], ["Tl", "2l", 0.5, 0.234, 0.5], ["Re", "1b", 0, 0.5, 0], ["F", "2m", 0.4884, 0, 0.7273], ["F", "2n", 0.3532, 0.5, 0.1626], ["F", "4o", 0.1129, 0.3272, 0.8302]], "relaxed_in": "r²SCAN", "starting_structure": "a calculated one from the Alexandria database"}, "values": {"electron_mass_mₑ": 47, "electron_masses_by_direction_mₑ": {"at 2° from the normal to the ab plane": 19, "at 2° from a": "over 50", "along b": "over 50"}, "electron_density_of_states_mass_mₑ": 15, "effective_density_of_conduction_states_at_300_K_per_cm3": 1.4e+21, "distance_to_the_next_conduction_band_of_its_spin_eV": 0.82, "hole_mass_mₑ": "over 50", "hole_masses_by_direction_mₑ": {"at 16° from [101]": 46, "along b": "over 50", "at 3° from [10−1]": "over 50"}, "hole_density_of_states_mass_mₑ": 21, "effective_density_of_valence_states_at_300_K_per_cm3": 2.4e+21, "distance_to_the_next_valence_band_of_its_spin_eV": 0.13}, "ground_state": {"method": "r²SCAN", "program": "dft", "energy_above_hull_meV_per_atom": 72, "magnetic_order": "antiferromagnetic"}, "notes_on_the_results": {"notes": ["Electrons: 19.1 mₑ at 2° from the normal to the ab plane, 96 at 2° from a and 1100 along b, with a harmonic mean of 47.0. Their density-of-states mass, with all bands and valleys, is 14.7 mₑ. At the edge's own wavevector, the next band of its spin lies 0.85 eV higher. Among the states within 0.1 eV of the edge, that vertical distance falls to about 0.82 eV.", "Holes: 46.4 mₑ at 16° from [101], 100 along b and 280 at 3° from [10−1], with a harmonic mean of 86. Their density-of-states mass, with all bands and valleys, is 21.0 mₑ. At the edge's own wavevector, the next band of its spin lies 0.14 eV lower. Among the states within 0.1 eV of the edge, that vertical distance falls to about 0.13 eV.", "The gap of these bands, 0.50 eV, is well under HSE06's, 1.81, so their edges may be other states than the real ones, or have other shapes.", "The magnetic cell is twice as large as the crystal's primitive cell. That folds the bands, so the next band can be the same one, brought from another wavevector.", "The remaining notes are on the crystal's structure and ground state.", "Without a U, the gap in r²SCAN of a compound with moments on an open d shell can be several times too narrow."], "on_the_method": {"known_error": "We have no test on magnets or on bands as narrow as its electrons' and holes', whose masses depend strongly on the functional, and whose real carriers often hop as small polarons."}}, "run_times": {"this_property": ["r²SCAN single point with band energies, 5 runs (24 atoms, 96 k-points, spin-polarised): from 8 s (bands at 1 k-point) to 2.0 min (bands at 320 k-points) on 16 vCPUs, summing to 4.8 min.", "BoltzTraP2, band interpolation and Boltzmann transport (24 atoms, 6 bands, 49 irreducible k-points): 4 s on 4 vCPUs (AMD EPYC).", "Together these used 76 vCPU-minutes."]}}